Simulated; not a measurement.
{"what": "The passage of one Li atom through graphene with a Stone–Wales defect.", "series": ["Metals through graphene with a Stone–Wales defect (the metal changes)", "Li through openings in graphene (the opening changes)", "Li through sheets with a Stone–Wales defect (the sheet changes)"], "method": "Plane-wave PAW DFT in our DFT code, with a smooth cutoff about 390 eV, Gaussian smearing of 0.05 eV, a dipole correction and a search for lower electronic states at each minimum and top. Structures, and every value that names no other method, are from r²SCAN+rVV10 on a shifted 2×2 k-mesh, at its own lattice constant. The values of HSE06+rVV10, rev-vdW-DF2, RPBE are single points at those structures, and not their own minima or saddles. HSE06's rVV10 has our DFT code's own fitted damping. RPBE has no dispersion. VASP 6.6.1 repeated r²SCAN+rVV10's single points with its own PAW datasets, at 600 eV. Each value under energies includes the change that r²SCAN+rVV10 gave on a shifted 4×4 k-mesh. The periodic cell is neutral, with one guest, and the sheet free-standing, with no substrate, metal film or field. Energies are static, with no zero-point or thermal terms, and with collinear spin and no spin–orbit coupling.", "search": "The learned potential PET-MAD-S 1.6 proposed the structures: it dropped the atom on up to ten spots of each face (or of one, where they're alike) and put it at 16 random places in the sheet, all within 2.5 Å of the defect's middle, and relaxed 9 ways through, of which 1 had its minima relaxed in DFT. The minima and tops given here were then relaxed in r²SCAN+rVV10, with every atom free and the cell fixed, the tops by a climbing elastic band. The atom was also dropped into the widest channel in r²SCAN+rVV10 itself. The path is the lowest over all those hops, which may be joined through copies by symmetry. Hops that looked far lower than the highest weren't climbed. No path was tried on which the atom stays behind in place of one of the sheet's, so a lower route may exist. The landings and the path were chosen on the coarser k-mesh. In choosing the deepest minimum, one more within 0.15 eV of the lowest was also compared on the finer one.", "lab_check": "The barriers are unchecked, as we found no measured one for a metal's passage through a known opening. Against related measurements, mostly on supported sheets or bulk crystals, r²SCAN+rVV10 missed two of our marks. Taking a top under the free atom's energy plus 0.3 eV as passable, it gave 4 of 5 reported outcomes (3 of them inferred with DFT's help), but not the only one that was blocked, Au at bilayer silica. For K on graphene it gave a binding 46% (0.46 eV) stronger, and a height just over 7% lower, than those on graphite, against marks of 25% and 7%. It met our marks on 6 bond lengths in graphene's holes (1.2% off on average; 4 are EXAFS fits of N-doped carbon powders) and on adatoms' sites and magnetism (5 of 6 right, but not Co's site).", "known_errors": "The search can miss a lower path or minimum. A second one, with other random starts and twice the effort, moved 5 of 58 random cases' barriers by over 0.1 eV: one down by 0.4 eV (53%), and four up by 8 to 14%. Another learned potential led DFT to a barrier over 0.1 eV lower in 2 of 27 (by 4 to 5%), and to such a deeper minimum in 1 of 28 (by 7% of its binding). Cells about twice as large moved 10 barriers by 0.05 eV on average (1.5% of their mean, but 45% of the smallest), and their binding energies by up to 7%, though the cases that depend most on the k-mesh weren't among them. In 4 cases VASP, on the same structures, differed by up to 0.02 eV in the barrier (at most 8%) and up to 0.13 eV in the binding energy (29% of that one).", "definitions": "A minimum counts if the guest has pulled none of the sheet's atoms from its place and lies within 3.3 Å of the defect's axis, or else only where no other was found. A landing is the lowest such one that an atom dropped from that side relaxed into, which can lie within the sheet, or at which the proposed paths stopped at over 0.5 Å from the middle on that side, if the way from there has the same top. A barrier is the path's top over that landing, so it leaves out the energy to get away again afterwards. The binding energy is the free atom's and the empty sheet's, less that of the deepest minimum that counts, which needn't lie on the path. A height is over the sheet's middle plane, as that lies about the atom. The solid metal is bcc Li.", "empty_sheet": {"cell": "C72", "unstrained_lattice_constant_A": 2.455, "faces_are_alike": true, "widest_straight_channel_radius_to_the_nuclei_A": 1.5, "buckling_A": 1.22, "cell_moment_muB": {"r²SCAN+rVV10": 0.0, "HSE06+rVV10": 0.0, "rev-vdW-DF2": 0.0, "RPBE": 0.0, "r²SCAN+rVV10 in VASP": 0.0}, "work_function_of_the_upper_face_eV": 4.31, "about": "This is the lowest form that was found from starts near the plain cut. One whose atoms have hopped to other sites could be lower.", "largest_move_as_the_opening_relaxed_A": 0.65}, "free_atom_moment_muB": {"r²SCAN+rVV10": 1.0, "HSE06+rVV10": 1.0, "rev-vdW-DF2": 1.0, "RPBE": 1.0, "r²SCAN+rVV10 in VASP": 1.0}, "energies": {"barrier_from_above_eV": {"r²SCAN+rVV10": 3.34, "HSE06+rVV10": 3.4, "rev-vdW-DF2": 3.29, "RPBE": 3.26, "r²SCAN+rVV10 in VASP": 3.39}, "binding_energy_eV": {"r²SCAN+rVV10": 1.76, "HSE06+rVV10": 1.72, "rev-vdW-DF2": 1.69, "RPBE": 1.44, "r²SCAN+rVV10 in VASP": 1.77}, "top_over_the_free_atom_eV": {"r²SCAN+rVV10": 1.58, "HSE06+rVV10": 1.69, "rev-vdW-DF2": 1.6, "RPBE": 1.81, "r²SCAN+rVV10 in VASP": 1.62}, "deepest_minimum_over_the_solid_metal_eV": {"r²SCAN+rVV10": -0.14}, "top_over_the_solid_metal_eV": {"r²SCAN+rVV10": 3.2}, "deepest_minimum_over_an_adatom_on_the_perfect_sheet_eV": {"r²SCAN+rVV10": -0.37, "HSE06+rVV10": -0.39, "rev-vdW-DF2": -0.38, "RPBE": -0.41}, "top_over_an_adatom_on_the_perfect_sheet_eV": {"r²SCAN+rVV10": 2.97, "HSE06+rVV10": 3.01, "rev-vdW-DF2": 2.91, "RPBE": 2.84}}, "agreement": {"barrier_from_above": "The 4 functionals span 0.14 eV (4% of r²SCAN+rVV10's value), and agree on the sign.", "binding_energy": "The 4 functionals span 0.32 eV (18% of r²SCAN+rVV10's value), and agree on the sign.", "top_over_the_free_atom": "The 4 functionals span 0.23 eV (15% of r²SCAN+rVV10's value), and agree on the sign."}, "rates": {"about": "log₁₀ of the passages a second of an atom at the upper landing, by Arrhenius's law with an assumed, and not calculated, attempt frequency of 10¹³ per second. It leaves out getting away on the far side, and the atom's leaving by easier ways.", "at_100_C": {"r²SCAN+rVV10": -32.1, "HSE06+rVV10": -32.9, "rev-vdW-DF2": -31.4, "RPBE": -31.0, "spread_in_decades": 1.9}, "at_400_C": {"r²SCAN+rVV10": -12.0, "HSE06+rVV10": -12.5, "rev-vdW-DF2": -11.6, "RPBE": -11.4, "spread_in_decades": 1.0}}, "landing_from_above": {"height_A": 1.63, "nearest_neighbours_A": {"C": [2.18, 2.22, 2.27, 2.32, 2.38, 2.41]}, "guest_hirshfeld_moment_muB": 0.0, "guest_bader_charge_e": 0.92, "largest_move_of_a_sheet_atom_A": 0.09, "cell_moment_muB": {"r²SCAN+rVV10": 0.0, "HSE06+rVV10": 1.0, "rev-vdW-DF2": 0.0, "RPBE": 0.0, "r²SCAN+rVV10 in VASP": 0.0}, "about_the_moments": "On the finer k-mesh r²SCAN+rVV10 gives the cell 0.75 μB, so these moments, and the splitting of any levels, come partly from the coarser one.", "work_function_of_the_upper_face_eV": 3.52}, "top_of_the_path": {"height_A": 0.0, "nearest_neighbours_A": {"C": [1.64, 1.64, 1.73, 1.74, 1.79, 1.79, 1.79]}, "guest_hirshfeld_moment_muB": 0.01, "guest_bader_charge_e": 0.83, "largest_move_of_a_sheet_atom_A": 0.23, "cell_moment_muB": {"r²SCAN+rVV10": 0.0, "HSE06+rVV10": 1.0, "rev-vdW-DF2": 0.0, "RPBE": 0.0, "r²SCAN+rVV10 in VASP": 1.0}, "about_the_moments": "On the finer k-mesh r²SCAN+rVV10 gives the cell 0.77 μB, so these moments, and the splitting of any levels, come partly from the coarser one.", "work_function_of_the_upper_face_eV": 4.12, "energy_of_bending_the_sheet_alone_eV": 0.9}, "path": {"about": "From above to below, in r²SCAN+rVV10, without the finer mesh. Energies count from the landing from above, and the images' include the smearing's entropy.", "steps": [{"minimum_eV": 0.0, "height_A": 1.63, "nearest_neighbours_A": {"C": [2.18, 2.22, 2.27, 2.32, 2.38, 2.41]}}, {"hop": "climbed", "top_eV": 3.35, "images_height_A": [1.63, 1.55, 0.82, 0.0, -0.76, -1.46, -1.63], "images_eV": [0.0, 0.06, 1.43, 3.37, 1.63, 0.11, 0.0], "images_cell_moment_muB": [0, 0, 0, 0, 0, 0, 0]}, {"minimum_eV": 0.0, "height_A": -1.63, "nearest_neighbours_A": {"C": [2.18, 2.22, 2.27, 2.32, 2.38, 2.41]}}], "crosses_this_far_from_the_axis_A": 1.6}, "structures": {"about": "Cartesian positions in Å, from r²SCAN+rVV10, of the guest and of 24 of the sheet's atoms about its way.", "cell": [[14.728, 0.0, 0.0], [-7.364, 12.755, 0.0], [0.0, 0.0, 14.0]], "empty": ["C -0.31 -0.54 -0.22", "C 0.31 0.54 0.22", "C -1.68 2.41 0.21", "C -0.36 1.84 0.38", "C -1.77 3.87 0.25", "C 0.36 -1.84 -0.38", "C 1.68 -2.41 -0.21", "C 1.77 0.61 0.38", "C 2.93 -0.25 0.21", "C 0.72 2.67 0.61", "C 1.95 1.96 0.61", "C -0.59 4.66 0.37", "C 0.66 4.04 0.56", "C 2.92 -1.69 0.00", "C -4.24 -0.40 -0.25", "C -4.34 -1.82 -0.37", "C -3.17 -2.60 -0.55", "C -2.93 0.25 -0.21", "C -1.77 -0.61 -0.38", "C -4.18 2.41 0.00", "C -2.92 1.69 0.00", "C -0.66 -4.04 -0.55", "C -1.95 -1.96 -0.61", "C -0.72 -2.67 -0.61"], "landing_from_above": ["Li -1.53 0.42 1.49", "C -0.31 -0.55 -0.31", "C 0.34 0.56 0.13", "C -1.68 2.42 0.16", "C -0.34 1.83 0.34", "C -1.77 3.87 0.25", "C 0.35 -1.84 -0.45", "C 1.68 -2.41 -0.26", "C 1.77 0.62 0.34", "C 2.93 -0.25 0.17", "C 0.73 2.67 0.65", "C 1.95 1.96 0.64", "C -0.59 4.67 0.41", "C 0.66 4.04 0.62", "C 2.92 -1.68 -0.04", "C -4.24 -0.41 -0.29", "C -4.34 -1.82 -0.40", "C -3.17 -2.61 -0.59", "C -2.94 0.25 -0.28", "C -1.76 -0.62 -0.47", "C -4.18 2.42 -0.03", "C -2.92 1.69 -0.05", "C -0.67 -4.05 -0.59", "C -1.96 -1.98 -0.68", "C -0.73 -2.69 -0.69"], "top_of_the_path": ["Li -1.40 0.81 0.00", "C -0.29 -0.58 -0.26", "C 0.35 0.54 0.27", "C -1.68 2.49 0.33", "C -0.30 1.90 0.55", "C -1.77 3.91 0.39", "C 0.35 -1.85 -0.45", "C 1.68 -2.42 -0.24", "C 1.78 0.62 0.46", "C 2.94 -0.25 0.24", "C 0.77 2.70 0.84", "C 1.98 1.97 0.78", "C -0.58 4.69 0.55", "C 0.68 4.07 0.76", "C 2.91 -1.68 0.00", "C -4.27 -0.42 -0.39", "C -4.35 -1.84 -0.55", "C -3.19 -2.63 -0.76", "C -3.00 0.21 -0.33", "C -1.79 -0.69 -0.55", "C -4.19 2.42 0.00", "C -2.95 1.70 0.00", "C -0.66 -4.07 -0.68", "C -1.95 -2.02 -0.83", "C -0.71 -2.70 -0.78"]}, "run_times": ["relaxation with r²SCAN+rVV10 in our DFT code (2 atoms): 4 s on 8 vCPUs (AMD EPYC).", "starting structures, relaxed by the learned potential PET-MAD-S 1.6 (72 atoms): 119 s on 4 vCPUs (AMD EPYC).", "r²SCAN+rVV10 relaxations in our DFT code, with searches for lower electronic states, 11 runs (72 to 73 atoms): 77 to 267 s each on 16 vCPUs (AMD EPYC).", "a search for resting places and paths, by the learned potential PET-MAD-S 1.6 (73 atoms): 1,074 s on 8 vCPUs (AMD EPYC).", "r²SCAN+rVV10 climbing elastic band in our DFT code, with a search for lower electronic states at its top (73 atoms): 529 s on 16 vCPUs (AMD EPYC).", "single points in our DFT code, with searches for lower electronic states, by r²SCAN+rVV10, rev-vdW-DF2, RPBE, 5 runs (1 to 73 atoms): 26 to 1,259 s each on 16 vCPUs (AMD EPYC, Intel Xeon Platinum 8259CL).", "HSE06+rVV10 single point in our DFT code, started from r²SCAN+rVV10's, with searches for lower electronic states, 4 runs (1 to 73 atoms): 13 to 45 s each on one H200.", "single points in our DFT code, with searches for lower electronic states, by r²SCAN+rVV10 (72 atoms): 103 s on 16 vCPUs (Intel Xeon).", "r²SCAN+rVV10 relaxation of the solid metal in our DFT code (1 atoms): 7 s on 8 vCPUs (AMD EPYC)."]}